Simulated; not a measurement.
{"formula": "LaYAsSe", "space_group": "R3m", "property": "Bader charges", "method": {"name": "r²SCAN+rVV10, with Bader's analysis of the density", "program": "our DFT code", "known_error": "In our tests on over 100 crystals, our DFT code's and VASP's mean charges of an element differed by 0.01 e in the median, and by about 0.3 e at most, in perchlorates, where our DFT code's match a calculation with all the electrons."}, "notes": ["A Bader charge is not an oxidation state: in a salt it's usually smaller, and in an alloy it also counts how the atoms share the space.", "Our own script averages the atoms' charges, and gives any maximum of the density on a bond between two like atoms of a non-metal or metalloid to those atoms.", "Electrons between the atoms, as in an electride, count as an atom's unless the density has a maximum there."], "structure": {"cell": {"a": 4.197, "c": 20.725}, "sites": [["La", "3a", 0, 0, 0], ["Y", "3a", 0, 0, 0.4933], ["As", "3a", 0, 0, 0.7519], ["Se", "3a", 0, 0, 0.2412]], "relaxed_in": "r²SCAN+rVV10", "starting_structure": "a calculated one from the Alexandria database"}, "values": {"mean_charges_e": {"La": 1.58, "Y": 1.79, "As": -1.87, "Se": -1.49}, "mean_basin_volumes_Å3": {"La": 22.9, "Y": 16.0, "As": 33.5, "Se": 33.0}}, "ground_state": {"method": "r²SCAN+rVV10", "program": "our DFT code", "energy_above_hull_meV_per_atom": 19, "magnetic_order": "none"}, "run_times": {"this_property": ["Our DFT code, r²SCAN+rVV10 single point with Bader charges (4 atoms, 2,048 k-points): 42 s on 4 vCPUs (AMD EPYC)."]}}